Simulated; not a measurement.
{"material": "A free film of polar orthorhombic (Pca2₁) HfO2 with (001) faces, 6 layers of cations thick, in a 1×2 cell, at its crystal's own lattice, with 2 × (OH⁻ added on the polarisation's positive face and H⁺ added on its negative one) in the cell, doped with 1 × (1 Ce for Hf) in the cell", "series": ["A free film of polar orthorhombic (Pca2₁) HfO2 with (001) faces, 6 layers of cations thick, in a 1×2 cell, at its crystal's own lattice, with 2 × (OH⁻ added on the polarisation's positive face and H⁺ added on its negative one) in the cell, doped with 1 × (a dopant's neutral group) in the cell. What changes is the dopant.", "A free film of HfO2, 6 layers of cations thick, with 4 in each, at its crystal's own lattice, doped with 1 × (1 Ce for Hf) in the cell. What changes is the phase and its face.", "A free film of a compound in the phase polar orthorhombic (Pca2₁) with (001) faces, 6 layers of cations thick, in a 1×2 cell, at its crystal's own lattice, with 2 × (OH⁻ added on the polarisation's positive face and H⁺ added on its negative one) in the cell, doped with 1 × (1 Ce for the host's cation) in the cell. What changes is the compound."], "method": "Plane-wave PAW DFT in VASP 6.6.1, with static nuclei and a 600 eV cutoff, on a neutral periodic film of Hf23CeO50H4 with 14 Å of vacuum and a dipole correction. It was cut from the crystal's r²SCAN+rVV10 structure (indexed on a cell of 5.225, 5.015 and 5.038 Å at 90.0°, 90.0° and 90.0°), with a face of 5.015 × 10.449 Å at 90.0°. Energies are on a 2×1 k-mesh that is shifted off Γ. Levels are on a 2×1 one with Γ, which can miss a band's edge, and so are HSE06's energies, as differences from r²SCAN+rVV10's. One-shot HSE06 is HSE06's energy and levels on r²SCAN+rVV10's orbitals, without self-consistency. There is no vibrational energy, substrate or electrode. The cell has 24 cation sites, 4 in each layer, so the dopants aren't dilute. At each depth the learned potential PET-MAD, with an electrostatic term of ours, searched their sites and surroundings, from the undoped film's r²SCAN+rVV10 structure. The dopants stay in the named layers of cations, or for an anion beside them, and anything that only balances their charge may lie about a layer further. The middle is only 2 layers under a face's, so it isn't the bulk. It is both central layers, which dopants may share, so the sign of the vacuum's step there can depend on which the search took. The faces' water and hydroxyls start as in the undoped film. Their protons may move, and their O may be replaced or taken, but they weren't otherwise searched again. A vacancy is the undoped film's site that ends empty, so one at an adsorbed water's or hydroxyl's place means that this has filled the vacancy in the lattice. r²SCAN+rVV10 relaxed the lowest few, with every atom free and steps from PET-MAD, and the other functionals' values are single points on the lowest that keeps the phase, or failing that the lowest. For the solution energy the undoped film takes up 1 cation of fluorite CeO2 and gives off 1 cation of monoclinic HfO2. By our own mark, a doped film keeps its phase if the bonds of the half of its cations that lie furthest from the dopants are, as vectors, within 0.16 Å of the undoped film's on average.", "known_errors": ["r²SCAN+rVV10's segregation energies, against 4 estimated from annealed surfaces (Y in ZrO2 and Al2O3, Ca in MgO and Mg in Al2O3): 143% off on average (our mark is 50%), and 3 are too large in size; 4 of 4 have the right sign. This missed our marks. Their trends across dopants, and the solution energies, are unchecked.", "The crystals' ionisation energies in HSE06, one-shot or self-consistent, against 9 from photoemission on oxides and GaN: 7% off on average (our mark is 10%), and 3 are too large in size; the changes between them are 71% off (mark 50%), and 24 of 27 go the right way. This missed our marks.", "A search with twice the effort, from another seed, found a lower form, by over 0.05 eV a cell, in 3 of 35 of the dopants' depths that keep their phase. The largest gain was 1.05 eV a cell, or 70% of their mean solution energy.", "With hydrogen on the faces, the levels depend on which of several nearly tied arrangements is lowest. In 33 of our first 94 watered films with several forms, those within 0.1 eV of each other differed by over 0.5 eV in the vacuum's step, and by up to 1.9 eV, or 30% of an ionisation energy.", "In PBEsol, Quantum ESPRESSO's energies for each area differ from VASP's by 1.1% on average, in 82 of our bare films.", "On average over the 348 of our bare HfO2 films that had both, one-shot HSE06 differs from self-consistent HSE06 by 0.3% in the energy for each area, +0.05 eV (+0.6%) in the ionisation energy and +0.13 eV (+2.5%) in the gap.", "Another code, our DFT code, with its own PAW files, puts the polar, antipolar and tetragonal crystals' r²SCAN+rVV10 energies over the monoclinic's within 2.1 meV per cation of VASP's, and within 3.5%.", "A dopant's own empty level may be further off. One-shot gaps are wider than self-consistent ones by 10% in TiO2, 32% in CeO2, and within 5% of them in our other compounds that had both.", "A doped film often has several nearly tied forms, and which is lowest can change the vacuum's step by 1 eV, or as much as its whole size."], "doubts": ["Some of these results are doubtful; see the notes after them."], "thickness_at_the_crystal's_density_nm": 1.51, "the_polarisation's_positive_face": "bottom", "segregation_energy_eV_per_Ce": {"about": "The film's energy with the dopants there, over that with them in its middle.", "in the top layer": {"r²SCAN+rVV10": -1.075, "r²SCAN": -1.009, "PBEsol": -0.92, "LDA": -0.966, "one-shot HSE06": -0.863, "methods_agree_on_the_sign": "yes"}, "in the bottom layer": {"r²SCAN+rVV10": -0.916, "r²SCAN": -0.891, "PBEsol": -0.751, "LDA": -0.678, "one-shot HSE06": -0.712, "methods_agree_on_the_sign": "yes"}}, "about_the_edges": "Against the vacuum beside each face. The film's own edges are its last filled and first empty levels, wherever in the film they lie.", "the_undoped_film's_own_edges_eV": {"r²SCAN+rVV10": {"top": {"ionisation_energy": 5.83, "electron_affinity": 1.64}, "bottom": {"ionisation_energy": 6.91, "electron_affinity": 2.72}, "gap": 4.19}, "one-shot HSE06": {"top": {"ionisation_energy": 6.58, "electron_affinity": 1.32}, "bottom": {"ionisation_energy": 7.66, "electron_affinity": 2.4}, "gap": 5.26}}, "about_the_sites": "Coordinations are Hoppe's effective ones, with their weighted bond lengths, and charges are Bader's.", "with_the_dopants": {"in the top layer": {"search": "PET-MAD relaxed 354 starts, of which 0 left the phase, and r²SCAN+rVV10 relaxed 5. Of PET-MAD's starts, 6 came from the forms that like dopants or hosts take. The others ended +0.13, +0.24, +0.28 and +0.33 eV from this one.", "r²SCAN+rVV10_change_in_the_bonds_far_from_them_A": 0.01, "that_change_in_each_layer_from_the_top_A": [0.34, 0.2, 0.04, 0.02, 0.01, 0.0], "solution_energy_eV_per_Ce": {"r²SCAN+rVV10": -0.543, "r²SCAN": -0.511, "PBEsol": -0.464, "LDA": -0.559, "one-shot HSE06": -0.48, "methods_agree_on_the_sign": "yes"}, "change_from_the_undoped_film_in_the_top's_vacuum_over_the_bottom's_eV": {"r²SCAN+rVV10": 0.54, "r²SCAN": 0.54, "PBEsol": 0.53, "LDA": 0.53}, "the_film's_own_edges_eV": {"r²SCAN+rVV10": {"top": {"ionisation_energy": 6.32, "electron_affinity": 4.29}, "bottom": {"ionisation_energy": 6.85, "electron_affinity": 4.83}, "gap": 2.03}, "one-shot HSE06": {"top": {"ionisation_energy": 7.05, "electron_affinity": 2.37}, "bottom": {"ionisation_energy": 7.59, "electron_affinity": 2.91}, "gap": 4.68}}, "r²SCAN+rVV10_sites": [{"what": "Ce", "depth_under_the_top_layer_A": -0.33, "coordination": 5.6, "bond_A": 2.268, "bader_charge_e": 2.37}]}, "in the middle": {"search": "PET-MAD relaxed 207 starts, of which 0 left the phase, and r²SCAN+rVV10 relaxed 3. Of PET-MAD's starts, 9 came from the forms that like dopants or hosts take. The others ended +0.05 and +0.06 eV from this one.", "r²SCAN+rVV10_change_in_the_bonds_far_from_them_A": 0.09, "that_change_in_each_layer_from_the_top_A": [0.27, 0.35, 0.19, 0.05, 0.02, 0.01], "solution_energy_eV_per_Ce": {"r²SCAN+rVV10": 0.532, "r²SCAN": 0.498, "PBEsol": 0.457, "LDA": 0.407, "one-shot HSE06": 0.383, "methods_agree_on_the_sign": "yes"}, "change_from_the_undoped_film_in_the_top's_vacuum_over_the_bottom's_eV": {"r²SCAN+rVV10": -0.2, "r²SCAN": -0.2, "PBEsol": -0.19, "LDA": -0.19}, "the_film's_own_edges_eV": {"r²SCAN+rVV10": {"top": {"ionisation_energy": 5.62, "electron_affinity": 3.51}, "bottom": {"ionisation_energy": 6.9, "electron_affinity": 4.79}, "gap": 2.11}, "one-shot HSE06": {"top": {"ionisation_energy": 6.37, "electron_affinity": 1.65}, "bottom": {"ionisation_energy": 7.65, "electron_affinity": 2.93}, "gap": 4.71}}, "r²SCAN+rVV10_sites": [{"what": "Ce", "depth_under_the_top_layer_A": 5.0, "coordination": 7.4, "bond_A": 2.312, "bader_charge_e": 2.41}]}, "in the bottom layer": {"search": "PET-MAD relaxed 351 starts, of which 0 left the phase, and r²SCAN+rVV10 relaxed 1. Of PET-MAD's starts, 3 came from the forms that like dopants or hosts take.", "r²SCAN+rVV10_change_in_the_bonds_far_from_them_A": 0.01, "that_change_in_each_layer_from_the_top_A": [0.0, 0.0, 0.01, 0.03, 0.09, 0.17], "solution_energy_eV_per_Ce": {"r²SCAN+rVV10": -0.384, "r²SCAN": -0.392, "PBEsol": -0.294, "LDA": -0.271, "one-shot HSE06": -0.329, "methods_agree_on_the_sign": "yes"}, "change_from_the_undoped_film_in_the_top's_vacuum_over_the_bottom's_eV": {"r²SCAN+rVV10": -0.02, "r²SCAN": -0.02, "PBEsol": -0.02, "LDA": -0.01}, "the_film's_own_edges_eV": {"r²SCAN+rVV10": {"top": {"ionisation_energy": 5.78, "electron_affinity": 3.84}, "bottom": {"ionisation_energy": 6.88, "electron_affinity": 4.94}, "gap": 1.94}, "one-shot HSE06": {"top": {"ionisation_energy": 6.53, "electron_affinity": 1.91}, "bottom": {"ionisation_energy": 7.63, "electron_affinity": 3.0}, "gap": 4.63}}, "r²SCAN+rVV10_sites": [{"what": "Ce", "depth_under_the_top_layer_A": 12.7, "coordination": 4.6, "bond_A": 2.201, "bader_charge_e": 2.35}]}}, "r²SCAN+rVV10_structure_with_the_dopants_in_the_top_layer": {"cell_A": [[5.015, 0.0, 0.0], [0.0, 10.449, 0.0], [0.0, 0.0, 30.4]], "fractional_positions": {"H": "0.4932 0.1196 0.7697; 0.8005 0.8311 0.7611; 0.6871 0.4564 0.2433; 0.3017 0.1845 0.2303", "O": "0.4840 0.3720 0.7429; 0.9146 0.8806 0.7421; 0.4517 0.6811 0.7414; 0.4693 0.1019 0.7389; 0.9390 0.1822 0.6818; 0.0835 0.4286 0.6796; 0.9226 0.6802 0.6759; 0.0932 0.9418 0.6710; 0.5576 0.8706 0.6609; 0.5489 0.3674 0.6569; 0.4359 0.6277 0.6568; 0.4757 0.1191 0.6563; 0.0846 0.3139 0.5948; 0.9294 0.5653 0.5941; 0.0828 0.8141 0.5939; 0.9352 0.0675 0.5937; 0.5486 0.3822 0.5753; 0.5554 0.8809 0.5749; 0.4642 0.6310 0.5744; 0.4707 0.1337 0.5740; 0.0857 0.4382 0.5131; 0.0885 0.9367 0.5122; 0.9300 0.1868 0.5121; 0.9333 0.6859 0.5112; 0.5510 0.3694 0.4924; 0.4635 0.1188 0.4919; 0.4671 0.6206 0.4911; 0.5539 0.8695 0.4911; 0.0864 0.3138 0.4332; 0.9259 0.0618 0.4307; 0.0985 0.8100 0.4302; 0.9227 0.5619 0.4300; 0.5433 0.3823 0.4104; 0.4586 0.1289 0.4098; 0.4641 0.6315 0.4071; 0.5616 0.8806 0.4064; 0.8965 0.2020 0.3553; 0.0923 0.9381 0.3526; 0.9349 0.6892 0.3509; 0.0806 0.4436 0.3509; 0.4308 0.1284 0.3287; 0.5335 0.3706 0.3283; 0.5497 0.8763 0.3206; 0.4690 0.6228 0.3200; 0.8682 0.0582 0.2857; 0.0553 0.3078 0.2726; 0.1158 0.8236 0.2679; 0.9257 0.5726 0.2655; 0.5351 0.3972 0.2449; 0.4255 0.1239 0.2432", "Ce": "0.6853 0.5215 0.7107", "Hf": "0.3021 0.2649 0.6969; 0.7571 0.0131 0.6959; 0.2460 0.7700 0.6958; 0.2646 0.4829 0.6176; 0.7360 0.7309 0.6161; 0.7406 0.2360 0.6153; 0.2794 0.9854 0.6133; 0.7357 0.5172 0.5332; 0.2763 0.2678 0.5328; 0.2766 0.7664 0.5327; 0.7421 0.0174 0.5324; 0.2692 0.4856 0.4517; 0.7364 0.2311 0.4505; 0.7469 0.7344 0.4498; 0.2754 0.9823 0.4496; 0.2604 0.2678 0.3711; 0.7207 0.5134 0.3683; 0.2982 0.7710 0.3665; 0.7365 0.0250 0.3652; 0.8036 0.7359 0.2923; 0.2327 0.9963 0.2887; 0.2344 0.4695 0.2875; 0.6999 0.2350 0.2859"}}, "notes_on_the_results": {"doubts": ["With the host's own atoms put back, the film with the dopants in the middle relaxes in PET-MAD to 0.42 eV over the undoped film, so its values probably include a lasting rearrangement of the host or its protons."]}, "run_times": ["a crystal's r²SCAN+rVV10 relaxation in VASP, with steps from PET-MAD (12 atoms): 430 s on 8 vCPUs (AMD EPYC).", "a search of the faces with the learned potential PET-MAD, 4 runs (36 to 78 atoms): 380 to 760 s each on 16 vCPUs (AMD EPYC, Intel Xeon).", "a film's r²SCAN+rVV10 relaxation in VASP, with steps from PET-MAD, 14 runs (78 atoms): 1,084 to 2,245 s each on 16 vCPUs (AMD EPYC, Intel Xeon).", "a search of the dopants' sites with the learned potential PET-MAD, 10 runs (78 atoms): 148 to 577 s each on 32 vCPUs (AMD EPYC, Intel Xeon).", "a search of the dopants' sites with the learned potential PET-MAD, 6 runs (78 atoms): 19 to 99 s each on 8 vCPUs (AMD EPYC, Intel Xeon).", "a film's single points in VASP, in r²SCAN+rVV10, r²SCAN, PBEsol and the LDA, with Bader's charges by critic2, 4 runs (78 atoms): 1,553 to 3,291 s each on 16 vCPUs (AMD EPYC).", "a film's one-shot HSE06 single point in VASP, after one in r²SCAN+rVV10, 4 runs (78 atoms): 570 to 2,501 s each on 32 vCPUs (AMD EPYC).", "a crystal's single points in VASP, in r²SCAN+rVV10, r²SCAN, PBEsol and the LDA, with Bader's charges by critic2 (24 atoms): 327 s on 8 vCPUs (AMD EPYC).", "a crystal's one-shot HSE06 single point in VASP, after one in r²SCAN+rVV10, 3 runs (12 to 24 atoms): 135 to 200 s each on 8 vCPUs (AMD EPYC).", "a crystal's r²SCAN+rVV10 relaxation in VASP, with steps from PET-MAD, 2 runs (12 atoms): 352 to 473 s each on 16 vCPUs (AMD EPYC).", "a crystal's single points in VASP, in r²SCAN+rVV10, r²SCAN, PBEsol and the LDA, with Bader's charges by critic2, 2 runs (12 atoms): 176 to 230 s each on 16 vCPUs (AMD EPYC)."]}